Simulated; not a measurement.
{"formula": "Cu3Cr4S8", "space_group": "R3m", "property": "electric field gradients and quadrupole couplings", "method": {"name": "r²SCAN", "program": "dft", "known_error": "In our tests on 74 crystals, none a known magnet or with a U, 83 quadrupole couplings lay typically 10% from the measured ones, but small ones can be far off, and in four salts with nearly degenerate d orbitals Fe's Mössbauer splittings were mostly 1.6 to 3 times too large."}, "notes": ["The gradients are for atoms at rest. Vzz is the tensor's principal value of largest size. A coupling is the size of eQVzz/h, for the isotope's tabulated quadrupole moment Q (Stone, IAEA, INDC(NDS)-0833, 2021). A site's number counts its element's sites in the structure's order.", "The gradients are those of the magnetic state, whose order, uneven filling of the orbitals or slight distortion can give a site a gradient or an asymmetry that the structure's symmetry forbids. Where it makes a site's atoms differ, the largest is given. An NQR line leaves out the hyperfine field of that order, which would split it.", "The remaining notes are on the crystal's structure and ground state.", "Without a U, r²SCAN can turn an insulating sulfide or selenide with moments into a metal, as r²SCAN did GaV₄S₈ in our tests, though most such metals had no gap in HSE06 either.", "r²SCAN can give a metal moments that are too large, or that the real one lacks, and can choose the wrong order."], "values": {"sites": {"Cu": {"Vzz_1e21_V_per_m2": -2.74, "asymmetry": 0.06, "Vzz_axis": "along c (towards a neighbouring S)", "isotope": "63Cu", "quadrupole_coupling_size_MHz": 14.6, "highest_NQR_line_MHz": 7.29}, "Cr1": {"Vzz_1e21_V_per_m2": 0.71, "asymmetry": 0.0, "isotope": "53Cr", "quadrupole_coupling_size_MHz": 2.58, "highest_NQR_line_MHz": 1.29}, "Cr2": {"Vzz_1e21_V_per_m2": 0.71, "asymmetry": 0.31, "isotope": "53Cr", "quadrupole_coupling_size_MHz": 2.58, "highest_NQR_line_MHz": 1.31}, "S1": {"Vzz_1e21_V_per_m2": -1.09, "asymmetry": 0.0, "isotope": "33S", "quadrupole_coupling_size_MHz": 1.83, "highest_NQR_line_MHz": 0.914}, "S2": {"Vzz_1e21_V_per_m2": -3.14, "asymmetry": 0.0, "isotope": "33S", "quadrupole_coupling_size_MHz": 5.27, "highest_NQR_line_MHz": 2.64}, "S3": {"Vzz_1e21_V_per_m2": -2.61, "asymmetry": 0.64, "isotope": "33S", "quadrupole_coupling_size_MHz": 4.38, "highest_NQR_line_MHz": 2.33}, "S4": {"Vzz_1e21_V_per_m2": 1.56, "asymmetry": 0.48, "isotope": "33S", "quadrupole_coupling_size_MHz": 2.62, "highest_NQR_line_MHz": 1.36}}}, "structure": {"cell": {"a": 7.003, "c": 18.037}, "sites": [["Cu", "9b", 0.1654, 0.8346, 0], ["Cr", "3a", 0, 0, 0.8053], ["Cr", "9b", 0.1729, 0.8271, 0.1466], ["S", "3a", 0, 0, 0.0642], ["S", "3a", 0, 0, 0.5515], ["S", "9b", 0.1659, 0.8341, 0.3989], ["S", "9b", 0.1654, 0.8346, 0.8783]], "relaxed_in": "r²SCAN", "starting_structure": "a guess, made by putting other elements into another crystal's structure, and relaxing or resizing it with learned potentials"}, "ground_state": {"method": "r²SCAN", "program": "dft", "energy_above_hull_meV_per_atom": 34, "magnetic_order": "ferromagnetic"}, "notes_on_the_results": {"notes": ["Among the atoms of Cu, Vzz lies along 3 different directions.", "By Löwdin's projections, Cu's d orbitals hold 9.72 electrons, and dxy + dx²−y² − (dxz + dyz)/2 − dz² is +0.07, with z along the axis of Vzz. These counts move charge from anions to cations, so they compare only between sites with like neighbours, and to about 0.03 electron. A positive imbalance makes Vzz more positive, but uneven p orbitals, which aren't counted, often outweigh it.", "At Cr1, Cr2, S1, S2, S3 and S4, a coarser mesh of k-points may change the gradient by up to a quarter, or by 0.04 × 10²¹ V/m² where it is small."]}, "run_times": {"this_property": ["r²SCAN single point with electric field gradients, 2 runs (15 atoms, spin-polarised): 35 s (7×7×7 k-mesh) and 49 s (9×9×9 k-mesh) on 16 vCPUs (AMD EPYC).", "r²SCAN single point (15 atoms, 8×8×8 k-mesh, spin-polarised): 53 s on 16 vCPUs (AMD EPYC).", "Together these used 37 vCPU-minutes."]}}